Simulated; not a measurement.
{"formula": "CaSc2VO6", "space_group": "P1", "property": "lattice thermal conductivity", "of": {"temperature_K": 300}, "method": {"name": "the phonons' Boltzmann equation with three-phonon, four-phonon and isotope scattering but none by spins, and wave-like tunnelling between branches, on forces from r²SCAN+U", "program": "The DFT code, phono3py 4.13 and FourPhonon 1.3, with our own scripts for the force constants", "known_error": "In our test of r²SCAN near 300 K on 44 crystals that are bonded in three dimensions, it lay typically 13% above single crystals' measured values and 50% above polycrystals', and one in ten was off by a factor of 2. None of those was a metal or a magnet, or held hydrogen."}, "notes": ["The crystal is taken as perfectly ordered, and any mixing of its elements on one kind of site, as in a solid solution, would usually lower the conductivity, and greatly if their masses differ widely.", "The conductivity is a mean over directions, for the perfect lattice as it is at 0 K, whether or not that survives to this temperature.", "The force constants were fitted to the forces in 296 randomly displaced supercells, with Born charges found by perturbation theory with PBEsol+U, on the crystal as relaxed in that, with a U of 2.4 eV on V.", "The forces are those of the ferromagnetic state that was calculated, at 0 K. Heat that the spins carry is left out, and so is their scattering of phonons. That scattering would lower the lattice's part, above all where the spins are disordered. In our test at 300 K, MnF₂, MnO and MnTe, and NiO and Fe₂O₃ with a U, came out at 0.7 to 1.4 times their measured conductivities, but Cr₂O₃ at 3.4 times.", "The strongest bonds set the cubic forces' share, which says little of a loosely held atom.", "The carriers' medians are weighted by the heat that each mode carries, and that of the free path needn't be the product of the other two. These medians follow whichever modes still carry the heat, so more scattering can raise them.", "Branches are counted from the lowest at each wavevector.", "The phonons' mesh has 891 wavevectors, and a listed mode's share of the heat is that of all its equivalent wavevectors together. The modes nearest Γ also stand for the longer waves that the mesh misses, so their shares, and those of the lowest frequencies, depend on the mesh.", "Tunnelling between branches is in the conductivity, and is left out of the shares of the heat and of the medians.", "An element's sites are numbered in the order in which the structure lists them.", "The heat capacity and the diffusivity too are the vibrations' alone.", "Wavevectors q are in the reciprocal axes of the conventional cell.", "The remaining notes are on the crystal's structure and ground state.", "r²SCAN+U can choose the wrong magnetic order, or give one to a crystal that really has none.", "A U can give moments to a compound with one d electron that really has none, as it does the metal SrVO₃, and VO₂, whose ions really pair."], "caution": "The crystal's structure or ground state is in some doubt; see the notes after the results.", "structure": {"cell": {"a": 5.295, "b": 5.345, "c": 5.648, "alpha": 61.93, "beta": 62.82, "gamma": 60.61}, "sites": [["Ca", "1a", 0, 0, 0], ["Sc", "1a", 0.217, 0.2121, 0.3458], ["Sc", "1a", 0.7186, 0.7298, 0.8235], ["V", "1a", 0.5182, 0.527, 0.4357], ["O", "1a", 0.1313, 0.7916, 0.6227], ["O", "1a", 0.3564, 0.5729, 0.1585], ["O", "1a", 0.4289, 0.1395, 0.6307], ["O", "1a", 0.5697, 0.912, 0.1523], ["O", "1a", 0.7698, 0.4417, 0.6241], ["O", "1a", 0.9065, 0.3618, 0.1507]], "relaxed_in": "r²SCAN+U (U = 1 eV on V)", "starting_structure": "a calculated one from the Alexandria database"}, "values": {"conductivity_W_per_m_K": 5.8, "conductivity_by_axis_W_per_m_K": {"a": 6.0, "b": 5.8, "c": 5.7}, "principal_conductivities_W_per_m_K": [5.5, 5.8, 6.1], "isotopically_pure_conductivity_W_per_m_K": 5.8, "conductivity_in_100_nm_grains_W_per_m_K": 3.9, "conductivity_by_axis_within_one_100_nm_grain_W_per_m_K": {"a": 4.1, "b": 4.0, "c": 3.9}, "frequency_below_which_heat_is_carried_in_100_nm_grains_cm-1": {"50%": 90, "90%": 245}, "percent_of_heat_by_the_lowest_three_branches_in_100_nm_grains": 76, "lattice_thermal_diffusivity_mm2_per_s": 2.1, "isochoric_heat_capacity_MJ_per_m3_K": 2.72, "heat_carriers": {"median_free_path_nm": 41, "median_speed_km_per_s": 4.2, "median_lifetime_ps": 9.1, "percent_of_heat_capacity_that_carries_half_the_heat": 0.44}, "frequency_below_which_heat_is_carried_cm-1": {"50%": 70, "90%": 192}, "percent_of_heat_by_frequency_cm-1": {"0 to 50": 24, "50 to 100": 46, "100 to 150": 15, "150 to 200": 7, "200 to 250": 3, "250 to 300": 2, "over 300": 4}, "percent_of_heat_by_branch": {"1": 25, "2": 32, "3": 27, "4": 3, "5": 3, "6": 2, "7 to 30": 8}, "modes_that_carry_the_most_heat": [{"branch": 3, "at": "q = (0, 0, 1/9)", "equivalent_wavevectors": 2, "frequency_cm-1": 60, "speed_km_per_s": 7.4, "lifetime_ps": 22, "percent_of_heat": 3.4}, {"branch": 3, "at": "q = (1/11, 0, 0)", "equivalent_wavevectors": 2, "frequency_cm-1": 59, "speed_km_per_s": 8.5, "lifetime_ps": 18, "percent_of_heat": 3.2}, {"branch": 3, "at": "q = (1/11, 1/9, 1/9)", "equivalent_wavevectors": 2, "frequency_cm-1": 69, "speed_km_per_s": 8.4, "lifetime_ps": 14, "percent_of_heat": 2.7}, {"branch": 3, "at": "q = (0, 1/9, 0)", "equivalent_wavevectors": 2, "frequency_cm-1": 70, "speed_km_per_s": 8.2, "lifetime_ps": 14, "percent_of_heat": 2.7}, {"branch": 2, "at": "q = (1/11, 0, 0)", "equivalent_wavevectors": 2, "frequency_cm-1": 33, "speed_km_per_s": 4.8, "lifetime_ps": 37, "percent_of_heat": 2.1}, {"branch": 1, "at": "q = (1/11, 0, 1/9)", "equivalent_wavevectors": 2, "frequency_cm-1": 33, "speed_km_per_s": 4.9, "lifetime_ps": 33, "percent_of_heat": 2.0}, {"branch": 1, "at": "q = (1/11, 1/9, 0)", "equivalent_wavevectors": 2, "frequency_cm-1": 35, "speed_km_per_s": 4.5, "lifetime_ps": 35, "percent_of_heat": 1.9}, {"branch": 1, "at": "q = (0, 1/9, 1/9)", "equivalent_wavevectors": 2, "frequency_cm-1": 40, "speed_km_per_s": 4.3, "lifetime_ps": 41, "percent_of_heat": 1.9}], "heat_capacity_weighted_anharmonic_linewidth_percent_of_frequency": 3.0, "cubic_forces_at_classical_thermal_displacements_percent_of_harmonic": 15, "four_phonon_percent_of_heat_carrying_phonons_scattering": 4, "tunnelling_percent_of_conductivity": 10}, "ground_state": {"method": "r²SCAN+U", "program": "dft", "energy_above_hull_meV_per_atom": 94, "magnetic_order": "ferromagnetic", "kind_of_order_is_decided_in_this_method": false}, "notes_on_the_results": {"notes": ["The direction of the lowest principal value lies 43° from c.", "The conductivity would be 4% higher without four-phonon scattering, and unchanged in the relaxation-time approximation.", "Our own correction for the longest sound waves, which phono3py's mesh samples poorly, gives 16% of the conductivity.", "The grains' walls are taken to scatter every phonon. The conductivity in grains includes 0.59 W/(m K) of tunnelling, which was calculated again with the walls' scattering added to the modes' widths. The values by axis within one grain include tunnelling.", "Tunnelling isn't calculated again for the mean values without four-phonon scattering and with one isotope of each element, but is held at 0.58 W/(m K).", "By the fitted force constants, the lowest optical mode at Γ is 162 cm⁻¹, with 51% of its kinetic energy on Ca, 19% on Sc (12% on Sc1), 18% on O and 12% on V; and the lowest mode of the waves that double the cell, at q = (1/2, 1/2, 1/2), is 76 cm⁻¹, with 40% of its kinetic energy on O (13% on O6 and 12% on O4), 26% on Ca, 23% on Sc (16% on Sc2) and 12% on V. A mode can be low because its atoms are heavy, so these shares needn't show which atom is held most loosely.", "A separate calculation of its harmonic spectrum, by frozen waves, found no imaginary mode at its own wavevectors.", "The remaining notes are on the crystal's structure and ground state.", "The magnetic order is undecided, since the lowest states are too close to rank with confidence.", "The gap depends on the order: in r²SCAN+U and on the same k-points, another state, with opposed spins and no net moment, has a gap that is 0.10 eV wider."]}, "run_times": {"this_property": ["Drawing of randomly displaced supercells: 2 s on 4 vCPUs (AMD EPYC).", "r²SCAN+U single point, 300 runs (spin-polarised): from 8 s (30 atoms, 18 k-points) to 4.0 min (40 atoms, 18 k-points) on 16 vCPUs, summing to 2.1 h.", "PBEsol+U single point, 4 runs (10 atoms, spin-polarised): from 10 s (48 k-points, light settings) to 36 s (100 k-points) on 4 vCPUs (Intel Xeon), summing to 97 s.", "PBEsol+U search for the lowest filling of the orbitals, 2 runs (10 atoms, 3×3×3 k-mesh, spin-polarised, light settings): 11 to 45 s each on 4 vCPUs (Intel Xeon).", "PBEsol+U relaxation, 2 runs (10 atoms, spin-polarised): 11 s (100 k-points, 9 steps) and 17 s (7×7×7 k-mesh, 2 steps) on 16 vCPUs (AMD EPYC).", "PBEsol+U single point with band energies, 3 runs (10 atoms, 7×7×7 k-mesh, spin-polarised): from 17 s (bands at 15 k-points) to 40 s (bands at 263 k-points) on 16 vCPUs (Intel Xeon), summing to 77 s.", "PBEsol+U DFPT permittivity and Born charges with their ground state (10 atoms, 6×6×6 k-mesh, further k-points of its own for the field's response, spin-polarised): 55 s on 16 vCPUs (Intel Xeon).", "phono3py and FourPhonon, phonon Boltzmann transport with three-phonon scattering and randomly sampled four-phonon processes, after a fit of force constants to given forces (10 atoms, 891 three-phonon q-points): 18 min on 16 vCPUs (Intel Xeon).", "Together these used 39 vCPU-hours."]}}